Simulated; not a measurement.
{"material": "A free film of antipolar orthorhombic (Pbca) Hf0.5Zr0.5O2 with (010) faces, 6 layers of cations thick, at -1.5% biaxial strain, bare", "series": ["A free film of antipolar orthorhombic (Pbca) Hf0.5Zr0.5O2 with (010) faces, 6 layers of cations thick, bare. What changes is the strain.", "A free film of Hf0.5Zr0.5O2 with faces that come from the fluorite cube's {100}, 6 layers of cations thick, at -1.5% biaxial strain, bare. What changes is the phase and its face.", "A free film of a compound in the phase antipolar orthorhombic (Pbca) with (010) faces, 6 layers of cations thick, at -1.5% biaxial strain, bare. What changes is the compound."], "method": "Plane-wave PAW DFT in VASP 6.6.1, with static nuclei and a 600 eV cutoff, on a neutral periodic film of Zr12Hf12O48 with 14 Å of vacuum and a dipole correction. It was cut from the crystal's r²SCAN+rVV10 structure (indexed on a cell of 10.023, 5.238 and 5.063 Å at 90.0°, 90.0° and 90.0°), with a face of 4.987 × 9.872 Å at 90.0°. Hf and Zr fill alternate planes, which cross the film. Energies are on a 2×1 k-mesh that is shifted off Γ. Levels are on a 2×2 one with Γ, which can miss a band's edge, and so are HSE06's energies, as differences from r²SCAN+rVV10's. One-shot HSE06 is HSE06's energy and levels on r²SCAN+rVV10's orbitals, without self-consistency. There is no vibrational energy, substrate or electrode. The learned potential PET-MAD, with an electrostatic term of ours, relaxed 2178 arrangements of a face on 5 cuts of the crystal, with the inside held, and then 77 whole films. It also relaxed 18 starts made from the forms that like films take at another thickness or strain, in a smaller cell or in a like compound, or from its own with Hf and Zr exchanged. With steps from PET-MAD, r²SCAN+rVV10 relaxed 4 structures, and this is the lowest that keeps the phase. The others ended +0.03, +0.12 and +0.25 eV from it. No larger cell was searched, and no other phase unless this film or a like one fell into it. Every atom was free, with no symmetry. The other functionals' values are single points on that structure and on its crystal's. By our own marks, a film keeps its phase if at most a twentieth of its middle layers' bonds break, as few are new, and as vectors they lie within 0.35 Å of the crystal's on average. A bond that moves by over 1.2 Å counts as broken.", "known_errors": ["r²SCAN+rVV10's bare surface energies, as means over Wulff shapes, against 17 measured on oxides, nearly all by calorimetry on powders: 28% off on average (our mark is 25%), and 7 are too large in size; the changes between them are 79% off (mark 50%), and 37 of 49 go the right way. This missed our marks. The measurements disagree too: monoclinic ZrO2 has 3.45 J/m² by its heat of solution (Radha et al., 2009), and 1.93 by that of adsorbing water (Drazin and Castro, 2015).", "r²SCAN+rVV10's shifts of the outer atoms, against 18 from diffraction on TiO2, Al2O3, MgO and ZnO: 64% off on average (our mark is 40%), and 12 are too large in size; 16 of 18 have the right sign. This missed our marks.", "The crystals' ionisation energies in HSE06, one-shot or self-consistent, against 9 from photoemission on oxides and GaN: 7% off on average (our mark is 10%), and 3 are too large in size; the changes between them are 71% off (mark 50%), and 24 of 27 go the right way. This missed our marks.", "A search with twice the effort, from another seed, found a lower form, by over 0.02 J/m², in 0 of 40 bare films that keep their phase. The largest gain was 0.00 J/m², or 0% of their mean surface energy.", "The records give the forms so found, but a film with no such start may have missed as much.", "In PBEsol, Quantum ESPRESSO's energies for each area differ from VASP's by 1.1% on average, in 82 of our bare films.", "On average over the 306 of our bare Hf0.5Zr0.5O2 films that had both, one-shot HSE06 differs from self-consistent HSE06 by 0.2% in the energy for each area, +0.05 eV (+0.6%) in the ionisation energy and +0.13 eV (+2.4%) in the gap."], "thickness_at_the_crystal's_density_nm": 1.59, "r²SCAN+rVV10_phase": "Of the 84 bonds that its middle has as cut, it has broken 0, and it has made 0 new. As vectors they lie 0.04 Å from the crystal's. The coordination there is 6.8. So it keeps its phase.", "energies": {"about": "The film's energy over that of its crystal under the same strain, for the area of its two faces, so it's their mean.", "surface_energy_J_per_m2": {"r²SCAN+rVV10": 2.175, "r²SCAN": 1.904, "PBEsol": 1.788, "LDA": 2.052, "one-shot HSE06": 1.759, "spread_as_percent_of_the_main_value": 19}, "the_compound's_usual_phase": "monoclinic (P2₁/c)", "the_film's_energy_over_that_phase's_crystal_meV_per_cation": {"r²SCAN+rVV10": 597.9, "r²SCAN": 554.7, "PBEsol": 514.3, "LDA": 549.9, "one-shot HSE06": 527.1}, "its_own_crystal's_part_of_that_meV_per_cation": {"r²SCAN+rVV10": 40.8, "r²SCAN": 67.1, "PBEsol": 56.5, "LDA": 24.5, "one-shot HSE06": 76.7}}, "r²SCAN+rVV10_stress": {"about": "The film's stress beyond its crystal's, as the mean of its two faces. It's positive where a face would shrink, and x is along the cell's first axis.", "surface_stress_N_per_m": {"xx": 1.23, "yy": -0.36, "xy": 0.0}, "the_crystal's_own_GPa": {"xx": -6.33, "yy": -5.82, "xy": -0.01}}, "levels_eV": {"the_top's_vacuum_over_the_bottom's": {"r²SCAN+rVV10": -0.21, "r²SCAN": -0.21, "PBEsol": -0.19, "LDA": -0.19}, "about_the_edges": "Against the vacuum beside each face. The film's own edges are its last filled and first empty levels, wherever in the film they lie. The crystal's edges are those of the bulk, placed by the mean potential at the middle layers' cations, so they leave out surface states and confinement.", "the_film's_own_edges": {"r²SCAN+rVV10": {"top": {"ionisation_energy": 7.41, "electron_affinity": 3.85}, "bottom": {"ionisation_energy": 7.62, "electron_affinity": 4.05}, "gap": 3.57}, "one-shot HSE06": {"top": {"ionisation_energy": 8.16, "electron_affinity": 3.4}, "bottom": {"ionisation_energy": 8.37, "electron_affinity": 3.61}, "gap": 4.76}}, "the_crystal's_edges": {"r²SCAN+rVV10": {"top": {"ionisation_energy": 8.26, "electron_affinity": 3.64}, "bottom": {"ionisation_energy": 8.47, "electron_affinity": 3.85}, "gap": 4.62}, "one-shot HSE06": {"top": {"ionisation_energy": 9.02, "electron_affinity": 3.18}, "bottom": {"ionisation_energy": 9.22, "electron_affinity": 3.38}, "gap": 5.84}}}, "r²SCAN+rVV10_structure": {"about": "Coordinations are Hoppe's effective ones, with their weighted bond lengths. An anion's charge is Bader's, with its hydrogens'. A face's anions are those down to 1.2 Å under its outer layer of cations.", "space_group_within_0.05_A": "Pc", "its_cut_leaves_two_like_faces": true, "the_crystal": {"coordination": 6.9, "bond_A": 2.132, "bader_charge_e": 2.66, "anions": ["8 O on 3 cations at 2.11 Å, -1.33 e", "8 O on 4 cations at 2.17 Å, -1.34 e"]}, "layers_of_cations_from_the_top": {"coordination": [5.1, 6.8, 6.8, 6.8, 6.8, 5.1], "bond_A": [2.059, 2.124, 2.131, 2.131, 2.123, 2.059], "bader_charge_e": [2.58, 2.66, 2.66, 2.66, 2.66, 2.58]}, "spacings_between_them_A": [2.598, 2.665, 2.643, 2.665, 2.606], "their_changes_from_the_crystal's_percent": [-1.9, 0.6, -0.2, 0.7, -1.6], "each_face's_anions_and_any_foreign_ones_inside": {"top": ["4 O on 2 cations at 1.98 Å, -1.24 e", "2 O on 3 cations at 2.14 Å, -1.34 e"], "bottom": ["4 O on 2 cations at 1.99 Å, -1.24 e", "2 O on 3 cations at 2.14 Å, -1.34 e"]}, "cell_A": [[4.987, 0.0, 0.0], [0.0, 9.872, 0.0], [0.0, 0.0, 29.4]], "fractional_positions": {"O": "0.4670 0.5015 0.7625; 0.0349 0.0016 0.7624; 0.9169 0.2901 0.7510; 0.5846 0.7901 0.7510; 0.0960 0.7054 0.7069; 0.4055 0.2055 0.7069; 0.9826 0.4803 0.6808; 0.5188 0.9804 0.6808; 0.4828 0.4767 0.6767; 0.0186 0.9767 0.6766; 0.9038 0.2154 0.6593; 0.5976 0.7154 0.6593; 0.1298 0.7902 0.6123; 0.3715 0.2902 0.6123; 0.9905 0.5237 0.5932; 0.5108 0.0237 0.5932; 0.0152 0.0280 0.5874; 0.4861 0.5280 0.5874; 0.8658 0.2939 0.5667; 0.6354 0.7939 0.5667; 0.1355 0.7093 0.5227; 0.3655 0.2094 0.5227; 0.4982 0.4755 0.5018; 0.0028 0.9755 0.5018; 0.4995 0.9753 0.4986; 0.0015 0.4753 0.4986; 0.8680 0.2067 0.4763; 0.6329 0.7067 0.4763; 0.1382 0.7921 0.4323; 0.3626 0.2921 0.4323; 0.9891 0.5276 0.4131; 0.5117 0.0276 0.4131; 0.0136 0.0249 0.4074; 0.4872 0.5249 0.4074; 0.6278 0.7931 0.3864; 0.8729 0.2931 0.3864; 0.1013 0.7181 0.3407; 0.3994 0.2181 0.3407; 0.5139 0.9786 0.3233; 0.9866 0.4786 0.3233; 0.0194 0.9817 0.3197; 0.4811 0.4817 0.3197; 0.9094 0.2044 0.2910; 0.5911 0.7044 0.2910; 0.0826 0.7908 0.2491; 0.4179 0.2908 0.2491; 0.9783 0.5052 0.2375; 0.5222 0.0052 0.2375", "Hf": "0.2439 0.3798 0.7263; 0.2577 0.8799 0.7263; 0.2346 0.6136 0.6421; 0.2668 0.1136 0.6421; 0.2443 0.3857 0.5514; 0.2568 0.8857 0.5514; 0.2518 0.1151 0.4615; 0.2491 0.6151 0.4615; 0.2578 0.8877 0.3709; 0.2429 0.3878 0.3709; 0.3021 0.1232 0.2798; 0.1984 0.6232 0.2798", "Zr": "0.8076 0.1202 0.7216; 0.6940 0.6202 0.7216; 0.7434 0.3850 0.6291; 0.7580 0.8850 0.6291; 0.7527 0.1154 0.5385; 0.7484 0.6154 0.5385; 0.7561 0.8845 0.4486; 0.7448 0.3846 0.4486; 0.7670 0.1144 0.3579; 0.7336 0.6144 0.3579; 0.7522 0.8818 0.2717; 0.7483 0.3817 0.2717"}}, "run_times": ["a crystal's r²SCAN+rVV10 relaxation in VASP, with steps from PET-MAD, 3 runs (12 to 24 atoms): 255 to 776 s each on 16 vCPUs (AMD EPYC).", "a search of the faces with the learned potential PET-MAD, 6 runs (72 atoms): 356 to 480 s each on 16 vCPUs (AMD EPYC, Intel Xeon).", "a film's r²SCAN+rVV10 relaxation in VASP, with steps from PET-MAD, 4 runs (72 atoms): 764 to 1,014 s each on 16 vCPUs (AMD EPYC, Intel Xeon).", "relaxations with the learned potential PET-MAD, 3 runs (72 atoms): 32 to 84 s each on 8 vCPUs (AMD EPYC, Intel Xeon).", "a film's single points in VASP, in r²SCAN+rVV10, r²SCAN, PBEsol and the LDA, with Bader's charges by critic2 (72 atoms): 1,391 s on 16 vCPUs (AMD EPYC).", "a film's one-shot HSE06 single point in VASP, after one in r²SCAN+rVV10 (72 atoms): 1,390 s on 32 vCPUs (AMD EPYC).", "a crystal's single points in VASP, in r²SCAN+rVV10, r²SCAN, PBEsol and the LDA, with Bader's charges by critic2, 2 runs (24 atoms): 292 to 326 s each on 8 vCPUs (Intel Xeon).", "a crystal's one-shot HSE06 single point in VASP, after one in r²SCAN+rVV10, 3 runs (24 atoms): 231 to 346 s each on 16 vCPUs (AMD EPYC, Intel Xeon).", "a crystal's single points in VASP, in r²SCAN+rVV10, r²SCAN, PBEsol and the LDA, with Bader's charges by critic2, 2 runs (12 to 24 atoms): 322 to 505 s each on 16 vCPUs (AMD EPYC).", "a crystal's one-shot HSE06 single point in VASP, after one in r²SCAN+rVV10 (12 atoms): 210 s on 8 vCPUs (AMD EPYC)."]}